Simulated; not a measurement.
{"formula": "BaTeSe2", "space_group": "P2/m", "property": "electric field gradients and quadrupole couplings", "method": {"name": "r²SCAN+rVV10", "program": "dft", "known_error": "In our tests on 74 crystals, 83 quadrupole couplings of various elements lay typically 10% from the measured ones, and within 25% four times in five, though small ones can be far off."}, "notes": ["The gradients are for atoms at rest. Vzz is the tensor's principal value of largest size. A coupling is the size of eQVzz/h, for the isotope's tabulated quadrupole moment Q (Stone, IAEA, INDC(NDS)-0833, 2021).", "Spin–orbit coupling is left out, which can move the gradients at and beside Te. In our tests it moved some heavy elements' by next to nothing, and Bi's in Bi₂Se₃ by over half."], "caution": "The crystal's structure or ground state is in some doubt; see the notes after the results.", "values": {"sites": {"Ba": {"Vzz_1e21_V_per_m2": -4.06, "asymmetry": 0.11, "Vzz_axis": "at 39° to its shortest bond (to Se)", "isotope": "137Ba", "quadrupole_coupling_size_MHz": 23.2, "highest_NQR_line_MHz": 11.6}, "Te": {"Vzz_1e21_V_per_m2": -117, "asymmetry": 0.01}, "Se": {"Vzz_1e21_V_per_m2": -25.6, "asymmetry": 0.05}}}, "structure": {"cell": {"a": 4.394, "b": 3.984, "c": 7.182, "beta": 105.81}, "sites": [["Ba", "1a", 0, 0, 0], ["Te", "1g", 0.5, 0, 0.5], ["Se", "2n", 0.3985, 0.5, 0.7552]], "relaxed_in": "r²SCAN+rVV10", "starting_structure": "a calculated one from the Alexandria database"}, "ground_state": {"method": "r²SCAN+rVV10", "program": "dft", "energy_above_hull_meV_per_atom": 95, "magnetic_order": "none"}, "notes_on_the_results": {"notes": ["The remaining notes are on the crystal's structure and ground state.", "Another structure of this formula, one from Alexandria in space group Pm, lies 76 meV per atom below the crystal.", "In r²SCAN+rVV10, a gap as narrow as this crystal's is often half the real one, or less."]}, "run_times": {"this_property": ["r²SCAN+rVV10 single point with electric field gradients (4 atoms, 324 k-points): 8 s on 4 vCPUs (AMD EPYC)."]}}